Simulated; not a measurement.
{"formula": "Sn4SbTe2Se", "space_group": "P2/m", "property": "Mössbauer parameters", "of": {"nucleus": "119Sn"}, "method": {"name": "r²SCAN+rVV10", "program": "dft", "known_error": "In our tests its isomer shifts missed 27 measured ones by 0.12 mm/s on average, and its splittings were typically a quarter off, and too large for tin(II)."}, "notes": ["The parameters are for atoms at rest. Velocities are for the γ ray of 23.87 keV. The splitting has the sign of eQVzz, for the excited level's tabulated quadrupole moment Q of −132 mb (Stone, IAEA, INDC(NDS)-0833, 2021). A site's number counts its element's sites in the structure's order.", "The isomer shift is against CaSnO₃ or SnO₂, from the density at the nucleus by a straight line that is fitted to the measured shifts of 27 sites. How well it ranks similar crystals hasn't been tested.", "Spin–orbit coupling is left out, which can move the gradients at and beside Sn, Sb and Te. In our tests it moved some heavy elements' by next to nothing, and Bi's in Bi₂Se₃ by over half."], "values": {"sites": {"Sn1": {"isomer_shift_mm_per_s": 3.33, "quadrupole_splitting_mm_per_s": 0.83, "Vzz_1e21_V_per_m2": -10.0, "asymmetry": 0.02, "Vzz_axis": "along its bonds to Sb and Te"}, "Sn2": {"isomer_shift_mm_per_s": 3.08, "quadrupole_splitting_mm_per_s": -0.82, "Vzz_1e21_V_per_m2": 9.84, "asymmetry": 0.16, "Vzz_axis": "along its bonds to Se and Te"}}, "mean_isomer_shift_mm_per_s": 3.2}, "structure": {"cell": {"a": 7.539, "b": 4.352, "c": 7.591, "beta": 109.46}, "sites": [["Sn", "2m", 0.2577, 0, 0.7645], ["Sn", "2n", 0.2461, 0.5, 0.2363], ["Sb", "1a", 0, 0, 0], ["Te", "1f", 0, 0.5, 0.5], ["Te", "1g", 0.5, 0, 0.5], ["Se", "1e", 0.5, 0.5, 0]], "relaxed_in": "r²SCAN+rVV10", "starting_structure": "a calculated one from the Alexandria database"}, "ground_state": {"method": "r²SCAN+rVV10", "program": "dft", "energy_above_hull_meV_per_atom": 40, "magnetic_order": "none"}, "notes_on_the_results": {"notes": ["By Löwdin's projections, Sn1's valence shell holds 1.82 s and 1.97 p electrons, of which the p orbital along the axis of Vzz holds 0.73 electrons, and the two across it 0.62 each on average; Sn2's valence shell holds 1.76 s and 2.09 p electrons, of which the p orbital along the axis of Vzz holds 0.63 electrons, and the two across it 0.73 each on average. These counts move charge from anions to cations, so they compare only between sites with like neighbours, and to about 0.03 electron. In our tests an imbalance of under 0.2 electron followed the gradient poorly. In a few test crystals an s electron was worth about +3.6 mm/s of shift, and a p electron −0.4."]}, "run_times": {"this_property": ["r²SCAN+rVV10 single point with electric field gradients, 2 runs (8 atoms): 14 s (864 k-points) and 39 s (1,760 k-points) on 16 vCPUs (AMD EPYC).", "r²SCAN+rVV10 single point (8 atoms, 384 k-points): 18 s on 16 vCPUs (AMD EPYC).", "Together these used 19 vCPU-minutes."]}}